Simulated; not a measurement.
{"formula": "SrAl2Po4", "space_group": "Cccm", "property": "relaxed structure and formation energy", "method": {"name": "r²SCAN+rVV10", "program": "our DFT code", "known_error": "On compounds with a large volume per atom in our tests, it missed measured formation enthalpies by 0.06 eV per atom and volumes by 1.7% on average."}, "notes": ["A learned potential took the relaxation's first steps, and DFT finished it. No distortion of lower symmetry was looked for, except any that an order of spins or orbitals brings, so the crystal may be unstable against one.", "The values with spin–orbit coupling rest on a further run, with no atom moved. All the others leave it out. In our tests on six compounds, our DFT code and VASP differed by 0.01 eV per atom on average in the coupling's effect on the formation energy.", "The hull is built from a list of measured and predicted phases of these elements, in the same method. Most of those were relaxed by a learned potential and then loosely by DFT, which in a few left the potential's cell as it was.", "Without spin–orbit coupling, which lowers free atoms of Tl, Pb, Bi and Po, the cohesive energy is too high.", "The density takes Po's mass number as 209.", "A label such as Po1 counts that element's sites, in the structure's order.", "Nearly all the compounds of Po from which the hull is built are copies of like elements' compounds, so a missing competing phase is likelier than usual.", "Polonium has no stable isotope, so this crystal is radioactive.", "Without spin–orbit coupling, the gap in r²SCAN+rVV10 of a compound of Pb, Bi or Po can be far wider than the real one, as it is in PbTe and Bi₂Te₃.", "With spin–orbit coupling a gap in r²SCAN+rVV10 is usually too narrow, so it needn't be nearer the real one than the gap without."], "values": {"formation_energy_eV_per_atom": -0.718, "energy_above_hull_meV_per_atom": 0, "cohesive_energy_eV_per_atom": 3.46, "band_gap_eV": 1.26, "gap_is_direct": false, "least_direct_gap_eV": 1.56, "density_g_per_cm3": 6.5, "volume_Å3_per_atom": 35.68, "magnetic_order": "none", "formation_energy_with_spin_orbit_eV_per_atom": -0.603, "band_gap_with_spin_orbit_eV": 0.68, "least_direct_gap_with_spin_orbit_eV": 1.22, "dimensions_of_bonding": 3, "is_polar": false, "nearest_neighbours_Å": {"Al–Po": 2.72, "Sr–Po": 3.55}, "neighbours": {"Sr": "8 Po (4 at 3.55 and 4 at 3.58 Å)", "Al": "4 Po (1 at 2.72, 2 at 2.73 and 1 at 2.75 Å) [tetrahedron, angles 101 to 116°]", "Po1": "2 Al at 2.73 Å (78° apart) and 2 Sr at 3.58 Å", "Po2": "2 Al at 2.72 and 2.75 Å (79° apart) and 2 Sr at 3.55 Å"}, "shortest_distances_of_other_pairs_Å": {"Al–Al": 3.44, "Po–Po": 3.77}, "lowest_mixture_of_other_formulas": [{"formula": "Al2Po3", "space_group": "P2_1/c", "share_of_atoms": 0.714, "formation_energy_eV_per_atom": -0.274, "structure_is_by_analogy": true}, {"formula": "SrPo", "space_group": "Fm-3m", "share_of_atoms": 0.286, "formation_energy_eV_per_atom": -1.764}], "energy_above_that_mixture_meV_per_atom": -19}, "structure": {"cell": {"a": 6.898, "b": 12.022, "c": 12.046}, "sites": [["Sr", "4a", 0, 0, 0.25], ["Al", "8l", 0.0009, 0.2555, 0], ["Po", "8k", 0.25, 0.25, 0.1765], ["Po", "8l", 0.2415, 0.9262, 0]], "relaxed_in": "r²SCAN+rVV10", "before_relaxation": {"source": "a guess, made by putting other elements into another crystal's structure, with its cell estimated from like compounds, by learned potentials and a fit to DFT's volumes", "space_group": "Cccm", "cell": {"a": 6.934, "b": 12.128, "c": 12.167}, "sites": [["Sr", "4a", 0, 0, 0.25], ["Al", "8l", 0.0005, 0.2547, 0], ["Po", "8k", 0.25, 0.25, 0.1734], ["Po", "8l", 0.2423, 0.9235, 0]]}}, "notes_on_the_results": {"notes": ["The formation energy is relative to fcc Sr (ferromagnetic in r²SCAN+rVV10, unlike the real metal; the moments lower that metal by about 8 meV per Sr atom), fcc Al and simple cubic Po.", "Another structure of this formula, one built by analogy with a form of BaAl₂Te₄, in space group P4/nbm, lies 3 meV per atom below the crystal, which counts as a tie, and has nearly the same volume.", "The relaxed crystal is itself among the listed phases, one built by analogy with a form of SrGa₂Te₄.", "No moments survive from a start with parallel spins.", "The band gap is indirect, from Γ to the zone-boundary point k = (0, 1, 0). The least direct gap lies at the zone-boundary point k = (0, 1, 0). Here k is in the reciprocal axes of the conventional cell."]}, "run_times": {"relaxation_and_ground_state": ["The learned potential PET-MAD, first guess at the structure, which DFT may not use (14 atoms): 14 s on 4 vCPUs (AMD EPYC).", "Our DFT code, r²SCAN+rVV10 single point, 2 runs (14 atoms): 38 s (18 k-points) and 2.1 min (16 k-points, spin-polarised) on 4 vCPUs (Intel Xeon).", "Our DFT code, r²SCAN+rVV10 relaxation (14 atoms, 16 k-points, 14 steps): 10 min on 4 vCPUs (Intel Xeon).", "Our DFT code, r²SCAN+rVV10 relaxation (14 atoms, 108 k-points, 2 steps): 35 s on 16 vCPUs (Intel Xeon).", "Our DFT code, r²SCAN+rVV10 single point with band energies (14 atoms, 24 k-points, bands at 42 k-points): 33 s on 16 vCPUs (Intel Xeon).", "Our DFT code, r²SCAN+rVV10 single point with band energies (14 atoms, 24 k-points, bands at 8 k-points): 51 s on 4 vCPUs (Intel Xeon).", "Our DFT code, r²SCAN+rVV10+SOC single point with band energies, 2 runs (14 atoms, 18 k-points): 85 s (bands at 10 k-points) and 15 min (with a search for the band edges over many further k-points) on 16 vCPUs (Intel Xeon).", "Together these used 5.7 vCPU-hours."]}}